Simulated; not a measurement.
{"formula": "CoSeCl", "space_group": "P3m1", "property": "spin–orbit splittings at the band edges", "method": {"name": "r²SCAN with spin–orbit coupling", "program": "dft", "known_error": "In our tests on 11 semiconductors with no atom heavier than tellurium, r²SCAN's split-off energies were typically 5% under the measured ones (in Carrier and Wei, arXiv:cond-mat/0403409), while its gaps are usually too narrow, and its spin splittings have had only one test against measurement (Sakano et al., arXiv:1205.3005)."}, "notes": ["The bands, and so the gap, were made self-consistent with spin–orbit coupling, with no atom moved.", "Coordinates of k are in the reciprocal axes of the conventional cell.", "The remaining notes are on the crystal's structure and ground state.", "The gap in r²SCAN+rVV10 is typically 20 to 30% too narrow, by our tests."], "structure": {"cell": {"a": 3.346, "c": 5.863}, "sites": [["Co", "1a", 0, 0, 0], ["Se", "1b", "1/3", "2/3", 0.2176], ["Cl", "1c", "2/3", "1/3", 0.7694]], "relaxed_in": "r²SCAN+rVV10", "starting_structure": "a calculated one from the Alexandria database"}, "values": {"r²SCAN_gap_without_the_coupling_eV": 1.31, "r²SCAN_gap_with_the_coupling_eV": 1.27, "valence_top_at": "near k = (0, 0.19, 0.37)", "conduction_bottom_at": "near k = (0.28, 0.28, 0)", "valence_spin_splitting_meV": 61, "conduction_spin_splitting_meV": 6}, "ground_state": {"method": "r²SCAN+rVV10", "program": "dft", "energy_above_hull_meV_per_atom": 73, "magnetic_order": "none"}, "notes_on_the_results": {"notes": ["Without the coupling, neither edge is a threefold level that lies clear of the other bands, so no split-off energy is given.", "Spins at the valence edge: the band's two branches lie 61 meV apart. The edge is a valley away from the k-points at which time reversal makes them meet, so it has no linear coefficient.", "Spins at the conduction edge: the band's two branches lie 5.5 meV apart. The edge is a valley away from the k-points at which time reversal makes them meet, so it has no linear coefficient."]}, "run_times": {"this_property": ["r²SCAN single point, 2 runs (3 atoms): 4 s (196 k-points) and 8 s (847 k-points) on 4 vCPUs (Intel Xeon).", "r²SCAN single point with band energies, 3 runs (3 atoms, 196 k-points): from 5 s (bands at 68 k-points) to 9 s (bands at 133 k-points) on 4 vCPUs (Intel Xeon), summing to 19 s.", "r²SCAN+SOC single point with band energies (3 atoms, 196 k-points, with a search for the band edges over many further k-points): 13 s on 4 vCPUs (Intel Xeon).", "Together these used 2.9 vCPU-minutes."]}}